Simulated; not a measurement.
{"formula": "RbCuO", "space_group": "I4/mmm", "property": "Seebeck coefficient against doping and temperature", "of": {"carriers": "electrons"}, "method": {"name": "Boltzmann equation at a constant relaxation time, on r²SCAN's bands with spin–orbit coupling", "program": "The DFT code and BoltzTraP2 26.3.1", "known_error": "In our only tests with gaps over 1 eV in r²SCAN, on three oxides and TiCoSb, whose gaps reach 2.2 eV, it fell short of all 14 measured coefficients, typically by a third."}, "notes": ["BoltzTraP2 interpolated the bands from 92 k-points that symmetry leaves distinct, and misses further points near the edges by about 1 meV.", "Each mass is that of one parabolic band with as many electrons and the same conductivity or Seebeck coefficient.", "The values without an axis are for grains of all orientations side by side.", "While one sign of carrier conducts, the coefficient depends on how the relaxation time changes with energy, and not on its length. The second set of values has scattering in proportion to the density of states, which in doped crystals missed measurements by more, nearly always falling short, and sometimes had the wrong sign.", "Doping only moves the Fermi level in the static crystal's bands, which is crude at 10²¹ per cm³. Phonon drag and polarons are left out, and whether the crystal can be so doped or so heated isn't calculated.", "The remaining notes are on the crystal's structure and ground state.", "r²SCAN puts Cu's and Ag's filled d levels too high, so such a compound's gap is typically 0.8 to 1.5 eV too narrow, and can close."], "caution": "Some of these results are doubtful; see the notes after them.", "values": {"net_doping_per_cm3": [1e+18, 1e+19, 1e+20, 1e+21], "seebeck_coefficient_microvolt_per_K": {"300 K": [-450, -259, -108, -30], "600 K": [-561, -365, -186, -57], "900 K": [-623, -426, -237, -81]}, "seebeck_coefficient_with_scattering_by_density_of_states_microvolt_per_K": {"300 K": [-382, -193, -52, -9], "600 K": [-483, -287, -116, -18], "900 K": [-545, -348, -164, -30]}, "seebeck_coefficient_by_axis_microvolt_per_K": {"a": {"300 K": [-453, -261, -110, -28], "600 K": [-562, -366, -186, -53], "900 K": [-622, -425, -234, -74]}, "c": {"300 K": [-420, -227, -79, -55], "600 K": [-539, -345, -184, -110], "900 K": [-643, -449, -274, -152]}}, "conductivity_over_relaxation_time_1e18_per_ohm_m_s": {"300 K": [0.051, 0.5, 4.6, 33], "600 K": [0.045, 0.45, 4.2, 32], "900 K": [0.04, 0.4, 3.9, 29]}, "conductivity_over_relaxation_time_by_axis_1e18_per_ohm_m_s": {"a": {"300 K": [0.071, 0.7, 6.6, 47], "600 K": [0.064, 0.64, 6.1, 44], "900 K": [0.057, 0.57, 5.5, 40]}, "c": {"300 K": [0.011, 0.1, 0.67, 6.3], "600 K": [0.0074, 0.073, 0.61, 6.7], "900 K": [0.0066, 0.065, 0.62, 7.2]}}, "undoped_seebeck_coefficient_microvolt_per_K": {"900 K": -819}, "undoped_seebeck_coefficient_with_scattering_by_density_of_states_microvolt_per_K": {"900 K": -822}, "undoped_seebeck_coefficient_by_axis_microvolt_per_K": {"a": {"900 K": -902}, "c": {"900 K": -25}}, "undoped_conductivity_over_relaxation_time_1e18_per_ohm_m_s": {"900 K": 0.0016}, "undoped_conductivity_over_relaxation_time_by_axis_1e18_per_ohm_m_s": {"a": {"900 K": 0.0022}, "c": {"900 K": 0.00045}}, "undoped_carriers_of_each_sign_per_cm3": {"900 K": 3.8e+16}, "fermi_level_above_the_conduction_band_bottom_eV": {"300 K": [-0.07, 0.0, 0.1, 0.34], "600 K": [-0.2, -0.08, 0.06, 0.33], "900 K": [-0.36, -0.18, 0.01, 0.31]}, "conductivity_mass_in_electron_masses": {"300 K": [0.55, 0.56, 0.61, 0.85], "600 K": [0.62, 0.63, 0.66, 0.89], "900 K": [0.7, 0.7, 0.73, 0.96]}, "seebeck_mass_in_electron_masses": {"300 K": [0.72, 0.73, 0.85, 1.0], "600 K": [0.84, 0.85, 0.91, 0.97], "900 K": [0.91, 0.92, 0.94, 0.94]}, "highest_power_factor_over_relaxation_time_1e10_W_per_m_K2_s": {"300 K": 5.4, "600 K": 16, "900 K": 26}, "doping_at_that_power_factor_per_cm3": {"300 K": 2e+20, "600 K": 2e+20, "900 K": 3e+20}, "seebeck_coefficient_at_that_power_factor_microvolt_per_K": {"300 K": -90, "600 K": -130, "900 K": -150}, "with_a_coefficient_of_at_least_100_microvolt_per_K": {"highest_power_factor_over_relaxation_time_1e10_W_per_m_K2_s": {"300 K": 5.4}, "doping_at_that_power_factor_per_cm3": {"300 K": 1e+20}, "seebeck_coefficient_at_that_power_factor_microvolt_per_K": {"300 K": -101}}, "gap_of_these_bands_eV": 1.49}, "structure": {"cell": {"a": 9.477, "c": 5.822}, "sites": [["Rb", "8i", 0.3047, 0, 0], ["Cu", "8h", 0.3645, 0.3645, 0], ["O", "8j", 0.2286, 0.5, 0]], "relaxed_in": "r²SCAN", "starting_structure": "a measured one from the Crystallography Open Database"}, "ground_state": {"method": "r²SCAN", "program": "dft", "energy_above_hull_meV_per_atom": 0, "magnetic_order": "none"}, "notes_on_the_results": {"notes": ["The bands have a gap of 1.49 eV, against a gap of 1.49 eV without spin–orbit coupling.", "Within 0.3 eV of their bottom, the conduction bands have minima at Γ (one valley).", "The undoped values hang on the gap, and the coefficient above all on the assumption that electrons and holes have the same relaxation time. At 900 K they hold only for a perfect crystal, since a real one's defects can outnumber so few carriers. At 900 K the coefficient can be tens of μV/K off, since the sums count no state over 18 kT from the Fermi level. At 300 and 600 K the gap is too wide for the sums to give them.", "The highest power factor is sought among the dopings of 10¹⁷ to 10²¹ per cm³ that give the coefficient the carriers' own sign, and leave the Fermi level within 0.5 eV of the gap. At 300 K its coefficient is under 100 μV/K in size, so the carriers' own conduction of heat would leave a poor thermoelectric."]}, "run_times": {"this_property": ["r²SCAN+SOC single point with band energies, 3 runs (12 atoms, 32 k-points): from 15 s (bands at 26 k-points) to 42 s (bands at 30 k-points) on 16 vCPUs, summing to 74 s.", "BoltzTraP2, band interpolation and Boltzmann transport (12 atoms, 9 bands, 92 irreducible k-points): 4 s on 4 vCPUs (AMD EPYC).", "BoltzTraP2, band interpolation and search for valleys (12 atoms, 9 bands, 92 irreducible k-points): 2 s on 4 vCPUs (AMD EPYC).", "Together these used 20 vCPU-minutes."]}}